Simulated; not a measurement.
{"formula": "BaLaFe2O6", "space_group": "Fm-3m", "property": "electric field gradients and quadrupole couplings", "method": {"name": "r²SCAN+U (U = 2.5 eV on Fe)", "program": "dft", "known_error": "In our tests on 74 crystals, none a known magnet or with a U, 83 quadrupole couplings lay typically 10% from the measured ones, but small ones can be far off, and in four salts with nearly degenerate d orbitals Fe's Mössbauer splittings were mostly 1.6 to 3 times too large."}, "notes": ["The gradients are for atoms at rest. Vzz is the tensor's principal value of largest size. A coupling is the size of eQVzz/h, for the isotope's tabulated quadrupole moment Q (Stone, IAEA, INDC(NDS)-0833, 2021).", "The remaining notes are on the crystal's structure and ground state.", "r²SCAN+U can choose the wrong magnetic order, or give one to a crystal that really has none."], "caution": "Some of these results are doubtful; see the notes after them.", "values": {"sites": {"Ba": {"Vzz_1e21_V_per_m2": 0.26, "asymmetry": 0.0, "isotope": "137Ba", "quadrupole_coupling_size_MHz": 1.5, "highest_NQR_line_MHz": 0.748}, "La": {"Vzz_1e21_V_per_m2": 0.13, "asymmetry": 0.0, "isotope": "139La", "quadrupole_coupling_size_MHz": 0.644, "highest_NQR_line_MHz": 0.138}, "Fe": {"Vzz_1e21_V_per_m2": null}, "O": {"Vzz_1e21_V_per_m2": 9.51, "asymmetry": 0.52, "Vzz_axis": "along ⟨100⟩ (towards a neighbouring Fe)", "isotope": "17O", "quadrupole_coupling_size_MHz": 5.88, "highest_NQR_line_MHz": 1.68}}}, "structure": {"cell": {"a": 7.871}, "sites": [["Ba", "4a", 0, 0, 0], ["La", "4b", 0.5, 0.5, 0.5], ["Fe", "8c", 0.25, 0.25, 0.25], ["O", "24d", 0, 0.25, 0.25]], "relaxed_in": "r²SCAN+U (U = 2.5 eV on Fe)", "starting_structure": "a calculated one from the Materials Project"}, "ground_state": {"method": "r²SCAN+U", "program": "dft", "energy_above_hull_meV_per_atom": 48, "magnetic_order": "antiferromagnetic", "kind_of_order_is_decided_in_this_method": false}, "notes_on_the_results": {"notes": ["In 10²¹ V/m², Vzz comes out as −0.41 (asymmetry 0.24) at Fe. That isn't given as a value, since it changes much with the k-points.", "By Löwdin's projections, O's p orbital along the axis of Vzz holds 1.55 electrons, and the two across it 1.73 each on average. These counts move charge from anions to cations, so they compare only between sites with like neighbours, and to about 0.03 electron. In our tests an imbalance of under 0.2 electron followed the gradient poorly.", "At Ba and La, a coarser mesh of k-points may change the gradient by up to a quarter, or by 0.04 × 10²¹ V/m² where it is small.", "The gradients are those of the magnetic state, whose order, uneven filling of the orbitals or slight distortion can give a site a gradient or an asymmetry that the structure's symmetry forbids. Where it makes a site's atoms differ, the largest is given. Vzz runs from +6.69 to +9.51 at O, from −0.23 to +0.26 at Ba and from −0.05 to +0.13 at La. An NQR line leaves out the hyperfine field of that order, which would split it.", "The remaining notes are on the crystal's structure and ground state.", "Another structure of this formula, one built by analogy with a form of BaLaMn₂O₆, in space group P4/mmm, lies 44 meV per atom below the crystal.", "The magnetic order is undecided, since the lowest states are too close to rank with confidence.", "The electrons with a U may settle in several states, and this is the lowest that a search found in this cell.", "The crystal comes out as a metal with its U, which suits insulators: a U favours moments, and an order of charges or orbitals that would open a gap can be missed."]}, "run_times": {"this_property": ["r²SCAN+U single point with electric field gradients, 2 runs (40 atoms, spin-polarised): 24 s (128 k-points) and 44 s (196 k-points) on 16 vCPUs (AMD EPYC).", "r²SCAN+U single point (40 atoms, 256 k-points, spin-polarised): 51 s on 16 vCPUs (AMD EPYC).", "Together these used 32 vCPU-minutes."]}}